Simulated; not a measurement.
{"formula": "C46H26Cl6", "space_group": "P-1", "property": "spin–orbit splittings at the band edges", "method": {"name": "r²SCAN with spin–orbit coupling", "program": "dft", "known_error": "In our tests on 11 semiconductors with no atom heavier than tellurium, r²SCAN's split-off energies were typically 5% under the measured ones (in Carrier and Wei, arXiv:cond-mat/0403409), while its gaps are usually too narrow, and its spin splittings have had only one test against measurement (Sakano et al., arXiv:1205.3005)."}, "notes": ["The bands, and so the gap, were made self-consistent with spin–orbit coupling, with no atom moved.", "The crystal has an inversion, which with time reversal keeps every level twofold, so no band's spins are split.", "Coordinates of k are in the reciprocal axes of the conventional cell."], "caution": "The crystal's structure or ground state is in some doubt; see the notes after the results.", "structure": {"cell": {"a": 8.93, "b": 9.79, "c": 11.288, "alpha": 107.76, "beta": 111.5, "gamma": 91.93}, "sites": [["C", "2i", 0.0381, 0.1464, 0.4092], ["C", "2i", 0.0513, 0.0002, 0.3774], ["C", "2i", 0.0697, 0.6438, 0.5806], ["C", "2i", 0.0737, 0.2517, 0.7416], ["C", "2i", 0.0758, 0.7085, 0.32], ["C", "2i", 0.09, 0.1038, 0.7149], ["C", "2i", 0.0994, 0.3939, 0.5098], ["C", "2i", 0.1086, 0.8016, 0.6438], ["C", "2i", 0.1676, 0.2598, 0.5033], ["C", "2i", 0.1696, 0.5379, 0.5909], ["C", "2i", 0.1867, 0.8458, 0.1025], ["C", "2i", 0.2037, 0.9613, 0.4434], ["C", "2i", 0.2124, 0.8119, 0.4128], ["C", "2i", 0.2376, 0.0511, 0.7696], ["C", "2i", 0.2473, 0.9037, 0.7367], ["C", "2i", 0.3189, 0.2217, 0.5665], ["C", "2i", 0.3344, 0.0755, 0.5385], ["C", "2i", 0.3429, 0.5751, 0.6867], ["C", "2i", 0.3305, 0.3653, 0.1317], ["C", "2i", 0.3832, 0.5871, 0.8215], ["C", "2i", 0.3697, 0.375, 0.2655], ["C", "2i", 0.4677, 0.5959, 0.6444], ["C", "2i", 0.4545, 0.3837, 0.0885], ["H", "2i", 0.0852, 0.5939, 0.2976], ["H", "2i", 0.1058, 0.8463, 0.1546], ["H", "2i", 0.1788, 0.335, 0.8104], ["H", "2i", 0.204, 0.3425, 0.0614], ["H", "2i", 0.2739, 0.3585, 0.2999], ["H", "2i", 0.2865, 0.5747, 0.8557], ["H", "2i", 0.3269, 0.778, 0.461], ["H", "2i", 0.3465, 0.1292, 0.8406], ["H", "2i", 0.3628, 0.8704, 0.7825], ["H", "2i", 0.4229, 0.3036, 0.6402], ["H", "2i", 0.4508, 0.0469, 0.5907], ["H", "2i", 0.4367, 0.5885, 0.5401], ["H", "2i", 0.4257, 0.3754, -0.0157], ["Cl", "2i", 0.0665, 0.8099, 0.9288], ["Cl", "2i", 0.3045, 0.7059, 0.1239], ["Cl", "2i", 0.311, 0.0184, 0.1751]], "relaxed_in": "r²SCAN+rVV10", "starting_structure": "a measured one from the Crystallography Open Database"}, "values": {"r²SCAN_gap_without_the_coupling_eV": 0.25, "r²SCAN_gap_with_the_coupling_eV": 0.25, "valence_top_at": "zone-boundary point k = (0, 0.5, −0.5)", "conduction_bottom_at": "zone-boundary point k = (0.5, 0.5, −0.5)", "valence_spin_splitting_meV": 0, "valence_spin_splitting_coefficient_α_eV_Å": 0, "conduction_spin_splitting_meV": 0, "conduction_spin_splitting_coefficient_α_eV_Å": 0}, "ground_state": {"method": "r²SCAN+rVV10", "program": "dft", "energy_above_hull_meV_per_atom": 183, "magnetic_order": "none"}, "notes_on_the_results": {"notes": ["Without the coupling, neither edge is a threefold level that lies clear of the other bands, so no split-off energy is given.", "The remaining notes are on the crystal's structure and ground state.", "In r²SCAN+rVV10, a gap as narrow as this crystal's is often half the real one, or less."]}, "run_times": {"this_property": ["r²SCAN single point, 2 runs (78 atoms): 13 s (12 k-points) and 32 s (48 k-points) on 16 vCPUs (Intel Xeon).", "r²SCAN single point with band energies, 2 runs (78 atoms, 36 k-points): 64 s (bands at 124 k-points) and 67 s (bands at 89 k-points) on 16 vCPUs (Intel Xeon).", "r²SCAN+SOC single point with band energies (78 atoms, 3×3×3 k-mesh, with a search for the band edges over many further k-points): 55 s on 16 vCPUs (Intel Xeon).", "Together these used 62 vCPU-minutes."]}}